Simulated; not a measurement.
{"fragment": "CN", "formula": "CN", "face": "Ni(111)", "about": "Part of a network of reactions for the thermal atomic layer deposition of Ni on itself. The slab was cut from the crystal at rev-vdW-DF2's lattice (a = 3.497 Å), and is 6.1 Å thick, with its lowest 50% of atoms held. It's a magnet in rev-vdW-DF2, with up to 0.7 μB on an atom, and the learned potentials that proposed its structures take no spin. In rev-vdW-DF2's tests of this slab with Cl, CO and an adatom, a finer k-mesh than the energies' moved an energy of adsorption by up to 0.01 eV (0.8%), a wider cell (where the site was the same) by 0.007 eV (0.4%), and more held layers by 0.01 eV (0.6%), where the percentages are of those energies' mean size. r²SCAN+rVV10 makes the clean slab a stronger magnet than rev-vdW-DF2 does (0.81 μB an atom against 0.65), and can stand apart on it: counted from CH₄ and H₂, it puts a C atom 0.48 eV higher, against at most 0.13 on the pure metals without spin.", "method": "Plane-wave PAW DFT. rev-vdW-DF2 made the structures and vibrations, from starts that learned potentials proposed, and r²SCAN+rVV10, optB88-vdW and RPBE are single points on those structures. optB88-vdW is close kin to rev-vdW-DF2, so their agreement shows little, and RPBE has no dispersion, so it binds large fragments too weakly. A star marks what is adsorbed. Each fragment is alone in its cell on a clean face, where a film that grows is crowded and rough. Energies are electronic, with no zero-point energy unless they say so. The slab is Ni64, with its lowest 32 atoms held, in a cell of 0.85 nm² by 22.5 Å, with a dipole correction. Its k-mesh is 2×2 shifted for structures and 3×3 shifted for energies, which are extrapolated from a Gaussian smearing of 0.2 eV. Each energy had a search for lower electronic states. rev-vdW-DF2's also tested for a magnet, and the other methods have spin only where it found one. Free molecules and solids were relaxed in rev-vdW-DF2 too, in cells and meshes of their own, and each method has one cutoff for them and the slab. Atoms count as bonded within 1.22 times the sum of their covalent radii plus 0.1 Å, and hollows of different stacking aren't told apart. Wavenumbers are with the slab held still, so by the reduced mass the stretch of a bond to one of its atoms is too low, by up to about half where that atom is much the lighter.", "search": "The learned potential PET-MAD relaxed 40 starts, which were made by docking it at random sites. It then tried 16 changes to the lowest. Another learned potential relaxed 48 more starts. DFT relaxed 5 of the proposed structures.", "known_errors": ["Against 9 binding energies of H, O and small molecules on Ru, Rh and Ir, derived from measurements, the mean absolute error was 0.33 eV (29% of the mean size) in rev-vdW-DF2, 0.49 (43%) in r²SCAN+rVV10, 0.33 (29%) in optB88-vdW and 0.29 (25%) in RPBE. In rev-vdW-DF2, all of them were too strong. RPBE's error is mostly that of NH₃ and two alkanes, which it binds too weakly or not at all. In rev-vdW-DF2, 7 differences between them of over 0.2 eV (0.61 on average) were 25% off, and 100% had the right sign. So rev-vdW-DF2 missed our pass mark (0.2 eV and 25%, with differences under 50% off and 85% right in sign). Trends between faces are barely tested. No measured case had a halogen, a precursor or a large ligand, or was on Mo or a compound.", "A random 75 early fragments were searched again, about three times as hard and from another seed. In rev-vdW-DF2 that found a state over 0.1 eV lower (3% of a mean formation energy) in 6 of them, by at most 0.8 eV. The larger ones among them had had about 50 to 65 starts on PET-MAD, where later ones have 112."], "formation_energy_eV": {"reaction": "CH4(g) + NH3(g) → CN* + 3.5 H2(g)", "rev-vdW-DF2": 2.12, "r²SCAN+rVV10": 2.21, "optB88-vdW": 2.1, "RPBE": 2.84, "range": "0.74 eV, 32% of their mean size (0.11 eV without RPBE)", "signs": "agree"}, "in_rev-vdW-DF2": {"bonded": "C to 3 Ni; N to 3 Ni", "bonds_to_the_slab_Å": {"C1–Ni(s)": [1.86, 2.0, 2.0], "N2–Ni(s)": [2.0, 2.1, 2.1]}, "own_bonds_Å": {"C1–N2": 1.25}, "bader_charge_e": -0.82, "bader_charges_e": {"C1": 0.35, "N2": -1.18}, "work_function_eV": {"clean": 5.33, "with_it": 5.45}, "d_band_centre_of_the_bonded_atoms_when_clean_eV": -1.46, "moment_of_the_cell_μB": {"clean": 41.45, "with_it": 40.85}, "largest_move_of_a_slab_atom_Å": 0.16, "wavenumbers_cm-1": "213 264 296 343 408 1549", "poses_and_their_eV_above_it_on_the_structures_mesh": [["C to 3 Ni; N to 3 Ni", 0.0], ["C to 3 Ni; N to 3 Ni", 0.03], ["C to 3 Ni", 0.14]], "structure_Å": "C1 0.00 0.00 1.28; N2 0.00 -1.24 1.45; Ni(s) -1.37 -0.64 -0.02; Ni(s) 1.37 -0.64 -0.02; Ni(s) 0.00 1.49 0.16; Ni(s) 0.00 -2.76 0.15"}, "run_times": ["a search for a fragment's poses with the learned potential PET-MAD (66 atoms): 94 s on 16 vCPUs (Intel Xeon).", "relaxations with a learned potential, and not DFT (66 atoms): 4 s on one shared H100.", "rev-vdW-DF2 relaxation of a slab, 6 runs (64 to 66 atoms): 78 to 538 s each on 16 vCPUs (AMD EPYC, Intel Xeon).", "rev-vdW-DF2 single point on a slab, with a search for lower electronic states, 3 runs (64 to 66 atoms): 145 to 229 s each on 16 vCPUs (AMD EPYC, Intel Xeon).", "r²SCAN+rVV10 single point on a slab, with a search for lower electronic states, 2 runs (64 to 66 atoms): 389 to 550 s each on 16 vCPUs (AMD EPYC, Intel Xeon).", "optB88-vdW single point on a slab, with a search for lower electronic states, 2 runs (64 to 66 atoms): 158 to 356 s each on 16 vCPUs (AMD EPYC, Intel Xeon).", "RPBE single point on a slab, with a search for lower electronic states, 2 runs (64 to 66 atoms): 111 to 316 s each on 16 vCPUs (AMD EPYC, Intel Xeon).", "rev-vdW-DF2 force constants of an adsorbate by finite differences in the DFT code (66 atoms): 202 s on 16 vCPUs (AMD EPYC)."]}